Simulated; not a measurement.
{"formula": "Rb2MnSe3", "space_group": "Cmcm", "property": "magnetocrystalline anisotropy and orbital moments", "method": {"name": "r²SCAN with spin–orbit coupling, in the projected form, by second variation", "program": "dft", "known_error": "Our tests hardly cover such a crystal, and so don't give its error. r²SCAN has no unique form for spins that can tilt. On 60 random magnets with small cells, in the DFT code but with older PAW data and coarser k-meshes, the spin–orbit part in its multicollinear form, which we trust less, differed from the projected form's by a median of 21%, and had the other sign for 6. In the projected form, second variation came within 10% of self-consistent runs for 56 of the 58 of those that had both."}, "notes": ["The anisotropy is for 0 K, and includes the dipolar energy. We haven't tested the orbital moments against measurements.", "An element's sites are numbered as they come in the structure.", "The remaining notes are on the crystal's structure and ground state.", "r²SCAN+rVV10 can give a metal moments that are too large, or that the real one lacks, and can choose the wrong order."], "caution": "Some of these results are doubtful; see the notes after them.", "structure": {"cell": {"a": 12.313, "b": 9.064, "c": 6.514}, "sites": [["Rb", "8g", 0.1493, 0.1631, 0.25], ["Mn", "4c", 0, 0.5731, 0.25], ["Se", "4c", 0, 0.8352, 0.25], ["Se", "8e", 0.3639, 0, 0]], "relaxed_in": "r²SCAN+rVV10", "starting_structure": "a calculated one from the Alexandria database"}, "values": {"anisotropy_constant_MJ_per_m3": 0.0048, "anisotropy_energy_meV_per_magnetic_atom": 0.0055, "hard_axis": "a", "direction_is_clear_of_the_known_error": false, "spin_magnetisation_T": 0.19, "orbital_moments_μB": {"spins along b": {"Mn": 0.012, "Se1": 0.011, "Se2": 0.022}, "spins along c": {"Mn": 0.055, "Se1": 0.048, "Se2": 0.017}}}, "ground_state": {"method": "r²SCAN+rVV10", "program": "dft", "energy_above_hull_meV_per_atom": 74, "magnetic_order": "ferromagnetic", "kind_of_order_is_decided_in_this_method": false}, "notes_on_the_results": {"notes": ["These values may be far off, even in sign, since it is an insulator whose Mn has 4 of one spin's d orbitals, and none of the other's, over 80% full.", "Spin–orbit coupling is added to the collinear state by second variation. In r²SCAN the spin moments within atomic spheres are Mn 3.20, Se1 −0.05, Se2 −0.14 μB. Without spin–orbit coupling, and on a rough k-mesh, the gap is about 0.2 eV, though the ground state's bands touch or overlap between its points.", "The easiest direction comes out as b. Spins along c cost 0.005 meV per magnetic atom more, and along a, the hardest, 1.424. The barrier between the first two is K = 0.005 MJ/m³, to within about 0.045 from the k-points and their smearing. K is too near its error, so which direction is easier isn't settled.", "In meV per magnetic atom, the energy along c less that along b is made of +0.033 from spin–orbit coupling in second variation and −0.027 from the dipolar fields between the atoms (without a sample's shape). Half the change in each element's spin–orbit energy is Rb +0.025, Mn +0.491, Se −0.423. That splits what two elements cause together equally between them, and would add up to the first part if second order were exact.", "Orbital moments are means over a site's atoms, projected on orthogonalised (Löwdin) atomic orbitals, in second variation, and positive where parallel to the atom's spin.", "The anisotropy field 2|K|/M would be 0.063 T and the hardness 0.40, but no field, magnetic hardness or energy product is given as a value, since K's sign isn't settled.", "The elements' parts nearly cancel, so second variation may be far off a self-consistent result.", "The dipolar part is summed over the spin density of the run without spin–orbit coupling. It leaves out each atom's field on itself, taking an atom to be all the points that lie nearest to it.", "In its projected form, r²SCAN sees the spin density only along the direction that is being tested, so a tilt of the spins away from that direction has no exchange field.", "The finest k-mesh has 3,402 points, with a smearing of 0.1 eV. The directions are compared by their free energies at that smearing. Summing the second variation by tetrahedra, which have no smearing but converge more slowly with the k-mesh, would make the whole energy along c less that along b −0.078 meV per magnetic atom, in place of +0.005. The PAW data and the cutoff, of 528 eV, are the defaults of the DFT code.", "The remaining notes are on the crystal's structure and ground state.", "The magnetic order is undecided, since the lowest states are too close to rank with confidence.", "The ground state's bands, in r²SCAN+rVV10, touch or overlap only slightly, and that functional can close a real gap."]}, "run_times": {"this_property": ["r²SCAN single point (12 atoms, 126 k-points, spin-polarised): 25 s on 8 vCPUs (Intel Xeon).", "NumPy and SciPy, dipolar sum over the spin density: 7 s on 8 vCPUs (Intel Xeon).", "r²SCAN single point with force-theorem magnetic anisotropy, continued from the converged state, 2 runs (12 atoms, 126 k-points, spin-polarised): 3.1 min (1,008-point k-mesh for the non-self-consistent bands) and 6.9 min (3,402-point k-mesh for the non-self-consistent bands) on 8 vCPUs (Intel Xeon).", "Together these used 84 vCPU-minutes."]}}